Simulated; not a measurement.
{"formula": "ScIr3Si7", "space_group": "R-3c", "property": "Mössbauer parameters", "of": {"nucleus": "193Ir"}, "method": {"name": "r²SCAN", "program": "dft", "known_error": "These runs use's own PAW data, which differ from the ground state's."}, "notes": ["Spin–orbit coupling is left out, which can move the gradients at and beside Ir. In our tests it moved some heavy elements' by next to nothing, and Bi's in Bi₂Se₃ by over half."], "structure": {"cell": {"a": 7.522, "c": 19.907}, "sites": [["Sc", "6b", 0, 0, 0], ["Ir", "18e", 0.3238, 0, 0.25], ["Si", "6a", 0, 0, 0.25], ["Si", "36f", 0.0119, 0.2011, 0.1376]], "relaxed_in": "r²SCAN", "starting_structure": "a measured one from the Crystallography Open Database"}, "values": {"sites": {"Ir": {"isomer_shift_mm_per_s": 0.54, "quadrupole_splitting_mm_per_s": -1.65, "Vzz_1e21_V_per_m2": -10.0, "asymmetry": 0.64, "Vzz_axis": "at 81° to its shortest bond (to Si)"}}}, "ground_state": {"method": "r²SCAN", "program": "dft", "energy_above_hull_meV_per_atom": 0, "magnetic_order": "none"}, "notes_on_the_results": {"notes": ["The parameters are for atoms at rest. Velocities are for the γ ray of 73 keV. The splitting has the sign of eQVzz, for the ground level's tabulated quadrupole moment Q of +751 mb (Stone, IAEA, INDC(NDS)-0833, 2021).", "By Löwdin's projections in the DFT code, Ir's d orbitals hold 8.09 electrons, and dxy + dx²−y² − (dxz + dyz)/2 − dz² is −0.19, with z along the axis of Vzz. These counts move charge from anions to cations, so they compare only between sites with like neighbours, and to about 0.03 electron. A positive imbalance makes Vzz more positive, but uneven p orbitals, which aren't counted, often outweigh it.", "The isomer shift is against Ir metal, from the density at the nucleus by a straight line that is fitted to the measured shifts of 7 sites. So few sites make the known error itself unsure, and five of them are complex ions, which we calculated in salts of our own choice."]}, "run_times": {"this_property": ["r²SCAN single point with electric field gradients (22 atoms, 9×9×9 k-mesh): 3.6 min on 4 vCPUs (Intel Xeon).", "r²SCAN single point with electric field gradients on a coarser k-mesh as a check (22 atoms, 320 k-points): 52 s on 4 vCPUs (Intel Xeon).", "r²SCAN single point (22 atoms, 320 k-points): 14 s on 16 vCPUs (AMD EPYC).", "Together these used 21 vCPU-minutes."]}}